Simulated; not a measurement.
{"formula": "RuAsSe", "space_group": "P2_1/c", "property": "spin–orbit splittings at the band edges", "method": {"name": "r²SCAN with spin–orbit coupling", "program": "dft", "known_error": "In our tests on 11 semiconductors with no atom heavier than tellurium, r²SCAN's split-off energies were typically 5% under the measured ones (in Carrier and Wei, arXiv:cond-mat/0403409), while its gaps are usually too narrow, and its spin splittings have had only one test against measurement (Sakano et al., arXiv:1205.3005)."}, "notes": ["The bands, and so the gap, were made self-consistent with spin–orbit coupling, with no atom moved.", "The crystal has an inversion, which with time reversal keeps every level twofold, so no band's spins are split.", "Coordinates of k are in the reciprocal axes of the conventional cell."], "caution": "The crystal's structure or ground state is in some doubt; see the notes after the results.", "values": {"r²SCAN_gap_without_the_coupling_eV": 0.72, "r²SCAN_gap_with_the_coupling_eV": 0.72, "valence_top_at": "zone-boundary point k = (0.5, 0, 0)", "conduction_bottom_at": "Γ", "valence_spin_splitting_meV": 0, "valence_spin_splitting_coefficient_α_eV_Å": 0, "conduction_spin_splitting_meV": 0, "conduction_spin_splitting_coefficient_α_eV_Å": 0}, "structure": {"cell": {"a": 6.104, "b": 6.087, "c": 6.173, "beta": 112.47}, "sites": [["Ru", "4e", 0.225, 0.0022, 0.2064], ["As", "4e", 0.3549, 0.1316, 0.6218], ["Se", "4e", 0.1599, 0.6274, 0.3136]], "relaxed_in": "r²SCAN", "starting_structure": "a calculated one from the Materials Project"}, "ground_state": {"method": "r²SCAN", "program": "dft", "energy_above_hull_meV_per_atom": 60, "magnetic_order": "none"}, "notes_on_the_results": {"notes": ["Without the coupling, neither edge is a threefold level that lies clear of the other bands, so no split-off energy is given.", "The remaining notes are on the crystal's structure and ground state.", "The crystal lies 60 meV per atom above another structure of this formula, one from our own calculations in space group P2_1/c too but with its atoms arranged differently.", "At its size, the gap in r²SCAN is typically 20 to 40% too narrow, by our tests, and can be under half the real one."]}, "run_times": {"this_property": ["r²SCAN+SOC single point with band energies (12 atoms, 72 k-points, with a search for the band edges over many further k-points): 22 s on 16 vCPUs (AMD EPYC)."]}}